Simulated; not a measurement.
{"series": "A molecule breaks one of its bonds on a bare surface (the surface: bare Rh(111))", "what_changes": "the etchant", "about": "These values are gathered from the members' own records, and the series may have further members that aren't given here. A pair of members is compared in the methods that have both. The methods disagree on it if two put it in opposite orders, each by more than any stated margin, and it's otherwise too close to tell if one is within that margin. Signs are counted likewise. A percentage is null where the mean size is within the margin. Agreement between methods doesn't show that they're right.", "quantities": [{"quantity": "the barrier from the lowest earlier minimum on the surface to the saddle, in eV", "methods_and_checks": ["Plane-wave PAW DFT on slabs in the DFT code, with no zero-point terms. A learned potential proposed the structures, r²SCAN+rVV10 converged them, and any other method is a single point on those. This sort of step hasn't been checked against measurements. Where 17 saddles from the same search were set against experiments, mostly for small molecules on silicon and metals, r²SCAN+rVV10's energy from the gas was off by 0.38 eV on average (70% of their mean size), and too low in 16. In a related check of 14 measured bonds of H, O, Cl and I atoms to metals, r²SCAN+rVV10 overbound by a mean 12% (28% in the four with a halogen), where RPBE erred by 5%. RPBE has no dispersion term, so can put a state that dispersion binds, as it does a large adsorbed molecule, far too high. The methods' agreement is therefore also counted without it."], "members": [{"member": "CCl₄", "note": "Its own record lists a doubt. Its path leads to CCl₃ (on 2 Rh) + Cl (on 3 Rh), in a form 3.64 eV above the lowest product found in r²SCAN+rVV10 (one with other fragments). The barrier to that one wasn't calculated.", "r²SCAN+rVV10": 0.07, "rev-vdW-DF2": 0.06, "RPBE": 0.04}, {"member": "CF₄", "note": "Its own record lists a doubt.", "r²SCAN+rVV10": 2.03, "rev-vdW-DF2": 1.95, "RPBE": 2.09}, {"member": "CHF₃", "note": "Its own record lists a doubt. ", "r²SCAN+rVV10": 1.94, "rev-vdW-DF2": 1.87, "RPBE": 2.0}, {"member": "CH₃Cl", "note": "Its own record lists a doubt.", "r²SCAN+rVV10": 0.67, "rev-vdW-DF2": 0.68, "RPBE": 0.77}, {"member": "CH₃F", "note": "No path was found."}, {"member": "ClF₃", "note": "A path with no barrier was found."}, {"member": "Cl₂", "note": "A path with no barrier was found."}, {"member": "HBr", "note": "A path with no barrier was found."}, {"member": "HCl", "note": "A path with no barrier was found."}, {"member": "HF", "note": "Its own record lists a doubt.", "r²SCAN+rVV10": 0.56, "rev-vdW-DF2": 0.55, "RPBE": 0.7}, {"member": "NF₃", "note": "Its own record lists a doubt.", "r²SCAN+rVV10": 0.05, "rev-vdW-DF2": 0.01, "RPBE": 0.04}, {"member": "SF₆", "note": "Its own record lists a doubt. Its path leads to 3 F (each on 1 Rh) + SF₃ (near the surface, with no covalent bond to it), in a form 1.18 eV above the lowest product found in r²SCAN+rVV10. The barrier to that one wasn't calculated.", "r²SCAN+rVV10": 0.51, "rev-vdW-DF2": 0.28, "RPBE": 0.6}, {"member": "XeF₂", "note": "A path with no barrier was found."}], "agreement": {"margin": 0.03, "all methods but RPBE": {"on_each_member's_sign": {"agree": 6, "disagree": 0, "too_close_to_tell": 1}, "on_each_pair's_order": {"agree": 20, "disagree": 0, "too_close_to_tell": 1}}, "all methods": {"on_each_member's_sign": {"agree": 6, "disagree": 0, "too_close_to_tell": 1}, "on_each_pair's_order": {"agree": 20, "disagree": 0, "too_close_to_tell": 1}}, "rev-vdW-DF2 against r²SCAN+rVV10": {"on_each_member's_sign": {"agree": 6, "disagree": 0, "too_close_to_tell": 1}, "on_each_pair's_order": {"agree": 20, "disagree": 0, "too_close_to_tell": 1}, "mean_difference": -0.0614, "mean_absolute_difference_as_percent_of_the_mean_size": 7.7, "mean_absolute_difference_in_changes_between_members_as_percent_of_their_mean_size": 9.3}, "RPBE against r²SCAN+rVV10": {"on_each_member's_sign": {"agree": 7, "disagree": 0}, "on_each_pair's_order": {"agree": 20, "disagree": 0, "too_close_to_tell": 1}, "mean_difference": 0.0586, "mean_absolute_difference_as_percent_of_the_mean_size": 8.4, "mean_absolute_difference_in_changes_between_members_as_percent_of_their_mean_size": 7.7}}}, {"quantity": "the largest rise on the whole way from the reactants to the products, any desorption included, in eV", "methods_and_checks": ["Plane-wave PAW DFT on slabs in the DFT code, with no zero-point terms. A learned potential proposed the structures, r²SCAN+rVV10 converged them, and any other method is a single point on those. This sort of step hasn't been checked against measurements. Where 17 saddles from the same search were set against experiments, mostly for small molecules on silicon and metals, r²SCAN+rVV10's energy from the gas was off by 0.38 eV on average (70% of their mean size), and too low in 16. In a related check of 14 measured bonds of H, O, Cl and I atoms to metals, r²SCAN+rVV10 overbound by a mean 12% (28% in the four with a halogen), where RPBE erred by 5%. RPBE has no dispersion term, so can put a state that dispersion binds, as it does a large adsorbed molecule, far too high. The methods' agreement is therefore also counted without it."], "members": [{"member": "CCl₄", "note": "Its own record lists a doubt. Its path leads to CCl₃ (on 2 Rh) + Cl (on 3 Rh), in a form 3.64 eV above the lowest product found in r²SCAN+rVV10 (one with other fragments). The barrier to that one wasn't calculated.", "r²SCAN+rVV10": 0.07, "rev-vdW-DF2": 0.06, "RPBE": 0.55}, {"member": "CF₄", "note": "Its own record lists a doubt.", "r²SCAN+rVV10": 2.03, "rev-vdW-DF2": 1.95, "RPBE": 2.3}, {"member": "CHF₃", "note": "Its own record lists a doubt. ", "r²SCAN+rVV10": 1.94, "rev-vdW-DF2": 1.87, "RPBE": 2.23}, {"member": "CH₃Cl", "note": "Its own record lists a doubt.", "r²SCAN+rVV10": 0.67, "rev-vdW-DF2": 0.68, "RPBE": 0.89}, {"member": "CH₃F", "note": "No path was found."}, {"member": "ClF₃", "note": "No saddle was found. Its own record lists a doubt.", "r²SCAN+rVV10": 0.0}, {"member": "Cl₂", "note": "No saddle was found. Its own record lists a doubt.", "r²SCAN+rVV10": 0.0}, {"member": "HBr", "note": "No saddle was found. Its own record lists a doubt.", "r²SCAN+rVV10": 0.0}, {"member": "HCl", "note": "No saddle was found. Its own record lists a doubt.", "r²SCAN+rVV10": 0.0}, {"member": "HF", "note": "Its own record lists a doubt.", "r²SCAN+rVV10": 0.56, "rev-vdW-DF2": 0.55, "RPBE": 0.78}, {"member": "NF₃", "note": "Its own record lists a doubt.", "r²SCAN+rVV10": 0.05, "rev-vdW-DF2": 0.01, "RPBE": 0.33}, {"member": "SF₆", "note": "Its own record lists a doubt. Its path leads to 3 F (each on 1 Rh) + SF₃ (near the surface, with no covalent bond to it), in a form 1.18 eV above the lowest product found in r²SCAN+rVV10. The barrier to that one wasn't calculated.", "r²SCAN+rVV10": 0.51, "rev-vdW-DF2": 0.28, "RPBE": 0.83}, {"member": "XeF₂", "note": "No saddle was found. Its own record lists a doubt.", "r²SCAN+rVV10": 0.0}], "agreement": {"margin": 0.03, "all methods but RPBE": {"on_each_member's_sign": {"agree": 6, "disagree": 0, "too_close_to_tell": 1}, "on_each_pair's_order": {"agree": 20, "disagree": 0, "too_close_to_tell": 1}}, "all methods": {"on_each_member's_sign": {"agree": 6, "disagree": 0, "too_close_to_tell": 1}, "on_each_pair's_order": {"agree": 19, "disagree": 1, "too_close_to_tell": 1}}, "rev-vdW-DF2 against r²SCAN+rVV10": {"on_each_member's_sign": {"agree": 6, "disagree": 0, "too_close_to_tell": 1}, "on_each_pair's_order": {"agree": 20, "disagree": 0, "too_close_to_tell": 1}, "mean_difference": -0.0614, "mean_absolute_difference_as_percent_of_the_mean_size": 7.7, "mean_absolute_difference_in_changes_between_members_as_percent_of_their_mean_size": 9.3}, "RPBE against r²SCAN+rVV10": {"on_each_member's_sign": {"agree": 7, "disagree": 0}, "on_each_pair's_order": {"agree": 19, "disagree": 1, "too_close_to_tell": 1}, "mean_difference": 0.297, "mean_absolute_difference_as_percent_of_the_mean_size": 35.7, "mean_absolute_difference_in_changes_between_members_as_percent_of_their_mean_size": 10.2}}}, {"quantity": "the saddle's energy from the gas, in eV", "methods_and_checks": ["Plane-wave PAW DFT on slabs in the DFT code, with no zero-point terms. A learned potential proposed the structures, r²SCAN+rVV10 converged them, and any other method is a single point on those. This sort of step hasn't been checked against measurements. Where 17 saddles from the same search were set against experiments, mostly for small molecules on silicon and metals, r²SCAN+rVV10's energy from the gas was off by 0.38 eV on average (70% of their mean size), and too low in 16. In a related check of 14 measured bonds of H, O, Cl and I atoms to metals, r²SCAN+rVV10 overbound by a mean 12% (28% in the four with a halogen), where RPBE erred by 5%. RPBE has no dispersion term, so can put a state that dispersion binds, as it does a large adsorbed molecule, far too high. The methods' agreement is therefore also counted without it."], "members": [{"member": "CCl₄", "note": "Its own record lists a doubt. Its path leads to CCl₃ (on 2 Rh) + Cl (on 3 Rh), in a form 3.64 eV above the lowest product found in r²SCAN+rVV10 (one with other fragments). The barrier to that one wasn't calculated.", "r²SCAN+rVV10": -1.21, "rev-vdW-DF2": -0.89, "RPBE": 0.55}, {"member": "CF₄", "note": "Its own record lists a doubt.", "r²SCAN+rVV10": 1.76, "rev-vdW-DF2": 1.81, "RPBE": 2.3}, {"member": "CHF₃", "note": "Its own record lists a doubt. ", "r²SCAN+rVV10": 1.64, "rev-vdW-DF2": 1.71, "RPBE": 2.23}, {"member": "CH₃Cl", "note": "Its own record lists a doubt.", "r²SCAN+rVV10": -0.08, "rev-vdW-DF2": 0.09, "RPBE": 0.89}, {"member": "CH₃F", "note": "No path was found."}, {"member": "ClF₃", "note": "A path with no barrier was found."}, {"member": "Cl₂", "note": "A path with no barrier was found."}, {"member": "HBr", "note": "A path with no barrier was found."}, {"member": "HCl", "note": "A path with no barrier was found."}, {"member": "HF", "note": "Its own record lists a doubt.", "r²SCAN+rVV10": 0.28, "rev-vdW-DF2": 0.38, "RPBE": 0.78}, {"member": "NF₃", "note": "Its own record lists a doubt.", "r²SCAN+rVV10": -0.55, "rev-vdW-DF2": -0.4, "RPBE": 0.33}, {"member": "SF₆", "note": "Its own record lists a doubt. Its path leads to 3 F (each on 1 Rh) + SF₃ (near the surface, with no covalent bond to it), in a form 1.18 eV above the lowest product found in r²SCAN+rVV10. The barrier to that one wasn't calculated.", "r²SCAN+rVV10": 0.19, "rev-vdW-DF2": 0.1, "RPBE": 0.83}, {"member": "XeF₂", "note": "A path with no barrier was found."}], "agreement": {"margin": 0.03, "all methods but RPBE": {"on_each_member's_sign": {"agree": 6, "disagree": 1}, "on_each_pair's_order": {"agree": 20, "disagree": 0, "too_close_to_tell": 1}}, "all methods": {"on_each_member's_sign": {"agree": 4, "disagree": 3}, "on_each_pair's_order": {"agree": 17, "disagree": 4}}, "rev-vdW-DF2 against r²SCAN+rVV10": {"on_each_member's_sign": {"agree": 6, "disagree": 1}, "on_each_pair's_order": {"agree": 20, "disagree": 0, "too_close_to_tell": 1}, "mean_difference": 0.11, "mean_absolute_difference_as_percent_of_the_mean_size": 16.6, "mean_absolute_difference_in_changes_between_members_as_percent_of_their_mean_size": 11.4}, "RPBE against r²SCAN+rVV10": {"on_each_member's_sign": {"agree": 4, "disagree": 3}, "on_each_pair's_order": {"agree": 17, "disagree": 4}, "mean_difference": 0.84, "mean_absolute_difference_as_percent_of_the_mean_size": 103.0, "mean_absolute_difference_in_changes_between_members_as_percent_of_their_mean_size": 36.1}}}, {"quantity": "the adsorption energy, in eV", "methods_and_checks": ["Plane-wave PAW DFT on slabs in the DFT code, with no zero-point terms. A learned potential proposed the structures, r²SCAN+rVV10 converged them, and any other method is a single point on those. This sort of step hasn't been checked against measurements. Where 17 saddles from the same search were set against experiments, mostly for small molecules on silicon and metals, r²SCAN+rVV10's energy from the gas was off by 0.38 eV on average (70% of their mean size), and too low in 16. In a related check of 14 measured bonds of H, O, Cl and I atoms to metals, r²SCAN+rVV10 overbound by a mean 12% (28% in the four with a halogen), where RPBE erred by 5%. RPBE has no dispersion term, so can put a state that dispersion binds, as it does a large adsorbed molecule, far too high. The methods' agreement is therefore also counted without it."], "members": [{"member": "CCl₄", "note": "Its own record lists a doubt. ", "r²SCAN+rVV10": -1.29, "rev-vdW-DF2": -0.95, "RPBE": 0.51}, {"member": "CF₄", "note": "Its own record lists a doubt.", "r²SCAN+rVV10": -0.27, "rev-vdW-DF2": -0.14, "RPBE": 0.21}, {"member": "CHF₃", "note": "Its own record lists a doubt. ", "r²SCAN+rVV10": -0.3, "rev-vdW-DF2": -0.16, "RPBE": 0.23}, {"member": "CH₃Cl", "note": "Its own record lists a doubt.", "r²SCAN+rVV10": -0.74, "rev-vdW-DF2": -0.59, "RPBE": 0.11}, {"member": "CH₃F", "note": "Its own record lists a doubt.", "r²SCAN+rVV10": -0.37, "rev-vdW-DF2": -0.23, "RPBE": 0.22}, {"member": "HF", "note": "Its own record lists a doubt.", "r²SCAN+rVV10": -0.28, "rev-vdW-DF2": -0.17, "RPBE": 0.08}, {"member": "NF₃", "note": "Its own record lists a doubt.", "r²SCAN+rVV10": -0.6, "rev-vdW-DF2": -0.41, "RPBE": 0.29}, {"member": "SF₆", "note": "Its own record lists a doubt.", "r²SCAN+rVV10": -0.33, "rev-vdW-DF2": -0.19, "RPBE": 0.23}], "agreement": {"margin": 0.03, "all methods but RPBE": {"on_each_member's_sign": {"agree": 8, "disagree": 0}, "on_each_pair's_order": {"agree": 23, "disagree": 0, "too_close_to_tell": 5}}, "all methods": {"on_each_member's_sign": {"agree": 0, "disagree": 8}, "on_each_pair's_order": {"agree": 5, "disagree": 14, "too_close_to_tell": 9}}, "rev-vdW-DF2 against r²SCAN+rVV10": {"on_each_member's_sign": {"agree": 8, "disagree": 0}, "on_each_pair's_order": {"agree": 23, "disagree": 0, "too_close_to_tell": 5}, "mean_difference": 0.168, "mean_absolute_difference_as_percent_of_the_mean_size": 32.1, "mean_absolute_difference_in_changes_between_members_as_percent_of_their_mean_size": 18.7}, "RPBE against r²SCAN+rVV10": {"on_each_member's_sign": {"agree": 0, "disagree": 8}, "on_each_pair's_order": {"agree": 5, "disagree": 14, "too_close_to_tell": 9}, "mean_difference": 0.757, "mean_absolute_difference_as_percent_of_the_mean_size": 145.0, "mean_absolute_difference_in_changes_between_members_as_percent_of_their_mean_size": 126.4}}}, {"quantity": "the reaction energy, in eV"}]}